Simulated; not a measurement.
{"formula": "KNiAsF6", "space_group": "P3", "property": "Bader charges", "method": {"name": "r²SCAN+U (U = 2.4 eV on Ni), with Bader's analysis of the density", "program": "our DFT code", "known_error": "In our tests on over 100 crystals, our DFT code's and VASP's mean charges of an element differed by 0.01 e in the median, and by about 0.3 e at most, in perchlorates, where our DFT code's match a calculation with all the electrons."}, "notes": ["A Bader charge is not an oxidation state: in a salt it's usually smaller, and in an alloy it also counts how the atoms share the space.", "Our own script averages the atoms' charges, and gives any maximum of the density on a bond between two like atoms of a non-metal or metalloid to those atoms.", "The remaining notes are on the crystal's structure and ground state.", "In our tests on five chlorides and bromides, the gap in r²SCAN with a U was up to 1.5 eV too narrow. We have tested no fluoride, whose gap may be several eV too narrow.", "r²SCAN+U can choose the wrong magnetic order, or give one to a crystal that really has none."], "caution": "The crystal's structure or ground state is in some doubt; see the notes after the results.", "values": {"mean_charges_e": {"K": 0.92, "Ni": 1.48, "As": 2.06, "F": -0.74}, "mean_basin_volumes_Å3": {"K": 20.3, "Ni": 9.4, "As": 12.9, "F": 15.6}}, "structure": {"cell": {"a": 5.524, "c": 5.307}, "sites": [["K", "1a", 0, 0, 0], ["Ni", "1b", "1/3", "2/3", 0.4709], ["As", "1c", "2/3", "1/3", 0.4919], ["F", "3d", 0.0481, 0.3434, 0.6494], ["F", "3d", 0.4337, 0.3963, 0.2695]], "relaxed_in": "r²SCAN+U (U = 2.4 eV on Ni)", "starting_structure": "a calculated one from the Alexandria database"}, "ground_state": {"method": "r²SCAN+U", "program": "our DFT code", "energy_above_hull_meV_per_atom": 139, "magnetic_order": "ferromagnetic", "kind_of_order_is_decided_in_this_method": false}, "notes_on_the_results": {"notes": ["The basins leave out 3% of the cell, where the density is under 0.001 electrons per bohr³.", "The remaining notes are on the crystal's structure and ground state.", "The magnetic order is undecided, since the lowest states are too close to rank with confidence.", "The gap depends on the order: in r²SCAN+U and on the same k-points, another state, with opposed spins and no net moment, has a gap that is 0.09 eV wider."]}, "run_times": {"this_property": ["Our DFT code, r²SCAN+U single point with Bader charges (9 atoms, 324 k-points, spin-polarised): 80 s on 4 vCPUs (Intel Xeon)."]}}